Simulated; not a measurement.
{"material": "amorphous Ti₆₁Ge₂₂Nb₁₇ oxide", "family": "optical oxide films and glasses", "design": {"base": "Ti", "second": "Nb", "second_percent": 17, "third": "Ge", "third_percent": 22, "fourth": null, "fourth_percent": 0}, "nominal_atomic_percent": {"Ge": 7.13, "Nb": 5.51, "O": 67.59, "Ti": 19.77}, "method": "One cell of this glass, which learned potentials quenched from the melt and DFT then relaxed. One cell's values scatter about the glass's. Springs kept the hot anions from pairing. So fast a quench leaves more disorder than a real glass has, and the composition may really crystallise or unmix. VASP then calculated the cells in r²SCAN+rVV10 at one k-point, without spin. A cell counts as relaxed if no force is over 0.15 eV/Å. A learned potential proposes how the ions follow a strain or a field, and directions in which it slides are pinned. That can leave one cell's modulus a fifth too high. The moduli are Voigt's averages, an upper bound. Neighbours are counted within 1.32 times the cation's usual distance to its three nearest anions, and their means are over the cations. The mean bond length averages each kind of bond's median. The formation energy is from the elements' crystals and molecules, whose runs had their own cutoff and k-meshes, with no correction. The electrons' responses are plain r²SCAN's. The spectrum is of independent electrons on a finer mesh, with the empty bands raised by HSE06's shift. Tauc's line is fitted where α is 30,000 to 200,000 per cm, and no gap is given where it ends well below the cells' lowest transitions. The index is at 633 nm, from ε∞ in a finite field, with that spectrum's dispersion.", "check_against_measurements": {"summary": "Against measurements on dense films and bulk glasses of oxides and oxynitrides, this method's mean error, and its root-mean-square error in a change, were: density 1% low and 5% (45 cases); Young's modulus 18% low and 21% (29 cases); index 1% high and 3% (34 cases); dielectric constant κ 3% low and 37% (76 cases); Tauc gap 13% low and 23% (31 cases, and 1 with no value). Over amorphous materials of all sorts, they were 1% high and 2% for 50 bond lengths, and 1% high and 13% for 53 coordination numbers. No formation energy or thermal conductivity was compared.", "properties": {"density": {"bar": "met", "least_change_taken_as_resolved": "12%"}, "Young's modulus": {"bar": "missed, with an error in a change of 21% (23% among films), against a bar of 11% and 64% for predicting no change", "least_change_taken_as_resolved": "26%"}, "refractive index": {"bar": "missed, with an error in a change of 4.1% among films, against a bar of 3.5% and 19% for predicting no change", "least_change_taken_as_resolved": "7%"}, "dielectric constant κ": {"bar": "missed, with an error in a change of 37% (45% among films), against a bar of 15% and 90% for predicting no change", "least_change_taken_as_resolved": "57%"}, "Tauc gap": {"bar": "missed, with an error in a change of 23%, against a bar of 9% and 39% for predicting no change", "least_change_taken_as_resolved": "26%"}, "mean bond length": {"bar": "missed, with an error in a change of 2.7% among films, against a bar of 2% and 22% for predicting no change", "least_change_taken_as_resolved": "4%"}, "mean coordination number": {"bar": "missed, with an error in a change of 13% (15% among films), against a bar of 10% and 69% for predicting no change", "least_change_taken_as_resolved": "17%"}}}, "atoms_in_the_cell": {"Ge": 7, "Nb": 6, "O": 69, "Ti": 20}, "density_g_per_cm3": 4.21, "youngs_modulus_gpa": 76.159, "mean_coordination": 5.061, "mean_bond_length_angstrom": 1.892, "formation_energy_ev_per_atom": -2.875, "bulk_modulus_gpa": 68.048, "shear_modulus_gpa": 28.992, "failures": [], "structure_from_the_learned_potential": {"cubic_cell_side_angstrom": 10.709, "positions_angstrom": {"Ge": [[6.523, 9.921, 2.388], [5.712, 7.175, 7.326], [3.651, 8.658, 4.164], [2.519, 4.757, 7.51], [0.415, 2.597, 6.486], [7.133, 1.325, 9.761], [10.446, 2.603, 1.642]], "Nb": [[5.781, 0.335, 5.482], [6.339, 4.678, 9.543], [9.276, 5.358, 10.535], [1.974, 9.821, 9.575], [4.503, 7.327, 1.402], [9.027, 9.057, 5.565]], "O": [[4.441, 1.871, 5.184], [2.736, 4.34, 1.611], [5.167, 10.538, 1.503], [9.913, 10.178, 6.937], [8.351, 1.124, 0.291], [1.449, 1.674, 5.493], [0.925, 4.265, 6.745], [3.765, 9.169, 9.724], [4.306, 8.234, 7.193], [6.063, 10.689, 9.662], [3.054, 5.877, 6.127], [5.053, 0.126, 7.148], [6.677, 6.851, 5.93], [4.559, 7.265, 4.667], [6.94, 0.418, 3.615], [10.191, 0.893, 1.995], [2.274, 10.629, 0.681], [8.141, 7.936, 4.04], [7.426, 5.515, 3.296], [3.097, 6.704, 0.417], [9.226, 3.785, 1.125], [8.934, 4.875, 6.662], [8.478, 2.788, 3.25], [9.416, 2.471, 5.964], [10.465, 9.18, 1.818], [8.129, 1.384, 8.268], [5.334, 5.828, 8.338], [1.111, 8.113, 10.231], [1.941, 0.171, 3.405], [5.96, 7.688, 0.264], [4.547, 10.165, 4.308], [7.355, 5.014, 0.527], [2.834, 3.802, 4.345], [2.38, 6.391, 8.356], [7.836, 6.359, 9.298], [0.716, 2.47, 0.22], [2.367, 0.796, 8.797], [1.713, 9.061, 7.847], [3.826, 3.591, 7.182], [6.862, 2.005, 5.688], [0.046, 10.614, 9.911], [0.686, 6.904, 6.357], [8.647, 9.457, 9.69], [0.568, 3.428, 2.941], [8.929, 7.087, 0.728], [10.348, 6.247, 2.92], [8.581, 3.976, 9.179], [3.644, 2.28, 10.643], [10.448, 8.701, 4.226], [9.0, 7.718, 6.813], [6.504, 8.374, 8.437], [4.857, 5.998, 2.594], [5.945, 8.314, 2.877], [2.226, 6.224, 3.42], [10.442, 5.996, 9.034], [2.31, 8.704, 5.208], [9.543, 0.224, 4.438], [2.092, 4.058, 9.123], [7.298, 9.873, 5.844], [4.892, 4.74, 10.648], [7.918, 9.379, 1.454], [0.099, 1.935, 8.103], [6.563, 3.768, 7.537], [3.549, 1.892, 2.524], [5.323, 4.685, 4.965], [3.359, 8.698, 2.409], [0.468, 5.455, 0.615], [5.886, 3.301, 2.115], [6.235, 2.768, 9.925]], "Ti": [[9.482, 7.684, 2.665], [8.346, 1.63, 4.51], [1.23, 5.096, 2.392], [7.455, 4.068, 2.206], [9.764, 0.405, 8.398], [8.325, 3.375, 7.45], [0.221, 10.31, 3.274], [2.068, 2.361, 9.762], [3.591, 5.509, 4.407], [9.382, 10.3, 0.558], [6.456, 6.836, 4.098], [2.814, 2.051, 4.265], [7.609, 7.978, 10.175], [10.03, 6.213, 7.215], [1.565, 6.447, 10.043], [5.267, 3.383, 6.127], [3.387, 0.093, 1.992], [5.087, 9.625, 8.583], [4.199, 3.41, 1.204], [2.296, 7.739, 6.772]]}}, "structure_relaxed_by_dft": {"cubic_cell_side_angstrom": 10.725, "positions_angstrom": {"Ge": [[6.513, 9.938, 2.387], [5.709, 7.184, 7.341], [3.626, 8.646, 4.164], [2.528, 4.761, 7.518], [0.427, 2.601, 6.432], [7.158, 1.323, 9.738], [10.457, 2.589, 1.633]], "Nb": [[5.739, 0.354, 5.463], [6.366, 4.68, 9.558], [9.319, 5.367, 10.59], [1.962, 9.832, 9.592], [4.518, 7.316, 1.421], [9.02, 9.134, 5.567]], "O": [[4.43, 1.9, 5.2], [2.749, 4.331, 1.614], [5.15, 10.537, 1.486], [9.947, 10.242, 6.918], [8.41, 1.121, 0.229], [1.414, 1.618, 5.432], [1.019, 4.222, 6.671], [3.769, 9.191, 9.747], [4.289, 8.226, 7.216], [6.089, 10.696, 9.66], [3.041, 5.896, 6.123], [5.057, 0.105, 7.143], [6.688, 6.848, 5.948], [4.576, 7.272, 4.668], [6.905, 0.44, 3.606], [10.213, 0.872, 1.973], [2.256, 10.646, 0.675], [8.153, 7.958, 4.064], [7.455, 5.541, 3.295], [3.122, 6.692, 0.421], [9.237, 3.793, 1.138], [9.014, 4.934, 6.721], [8.479, 2.792, 3.242], [9.422, 2.504, 5.946], [10.468, 9.176, 1.818], [8.151, 1.392, 8.243], [5.363, 5.825, 8.358], [1.125, 8.114, 10.259], [1.951, 0.116, 3.395], [5.969, 7.678, 0.279], [4.508, 10.172, 4.306], [7.369, 5.028, 0.53], [2.827, 3.813, 4.346], [2.399, 6.399, 8.374], [7.891, 6.355, 9.297], [0.702, 2.471, 0.197], [2.348, 0.794, 8.809], [1.723, 9.081, 7.861], [3.885, 3.622, 7.23], [6.844, 2.012, 5.661], [0.031, 10.607, 9.887], [0.61, 6.93, 6.484], [8.661, 9.408, 9.739], [0.589, 3.396, 2.937], [8.936, 7.082, 0.761], [10.386, 6.248, 2.933], [8.631, 3.971, 9.216], [3.644, 2.269, 10.659], [10.451, 8.724, 4.239], [8.904, 7.852, 6.888], [6.499, 8.373, 8.465], [4.882, 5.975, 2.599], [5.949, 8.324, 2.883], [2.263, 6.233, 3.411], [10.471, 6.018, 9.103], [2.278, 8.656, 5.206], [9.538, 0.237, 4.414], [2.091, 4.073, 9.142], [7.301, 9.945, 5.822], [4.914, 4.727, 10.672], [7.924, 9.421, 1.471], [0.1, 1.988, 8.079], [6.637, 3.786, 7.535], [3.532, 1.872, 2.527], [5.332, 4.697, 4.992], [3.36, 8.691, 2.402], [0.493, 5.446, 0.642], [5.892, 3.304, 2.127], [6.252, 2.762, 9.923]], "Ti": [[9.501, 7.681, 2.689], [8.333, 1.637, 4.513], [1.252, 5.081, 2.418], [7.458, 4.084, 2.214], [9.813, 0.464, 8.384], [8.406, 3.409, 7.485], [0.219, 10.31, 3.268], [2.07, 2.371, 9.77], [3.61, 5.508, 4.419], [9.391, 10.29, 0.553], [6.487, 6.863, 4.112], [2.811, 2.057, 4.257], [7.61, 7.963, 10.197], [9.907, 6.373, 7.339], [1.59, 6.444, 10.067], [5.305, 3.398, 6.16], [3.378, 0.07, 1.988], [5.089, 9.634, 8.597], [4.213, 3.407, 1.194], [2.272, 7.734, 6.798]]}}, "run_times": ["melt and quench on the learned potential PET-MAD-S 1.6 (with VASP's single points, to correct its pressure), 6 runs (98 to 102 atoms): 4,325 to 5,045 s each on 4 vCPUs (Intel Xeon).", "r²SCAN+rVV10 relaxation in VASP, 6 runs (98 to 102 atoms): 880 to 4,953 s each on 16 vCPUs (AMD EPYC, Intel Xeon).", "r²SCAN response to a field in VASP, 4 runs (98 to 102 atoms): 2,691 to 3,389 s each on 16 vCPUs (AMD EPYC).", "r²SCAN response to a field in VASP (again, by damped steps, as the Born charges had missed their sum rule), 2 runs (102 atoms): 5,011 to 5,106 s each on 16 vCPUs (AMD EPYC).", "r²SCAN+rVV10 force constants in VASP, 4 runs (98 to 102 atoms): 1,406 to 3,796 s each on 16 vCPUs (AMD EPYC, Intel Xeon).", "r²SCAN+rVV10 elastic constants in VASP, 6 runs (98 to 102 atoms): 1,821 to 6,963 s each on 16 vCPUs (AMD EPYC, Intel Xeon).", "HSE06 levels in VASP, 4 runs (98 to 102 atoms): 321 to 547 s each on 16 vCPUs (AMD EPYC, Intel Xeon).", "r²SCAN optical spectrum in VASP, 4 runs (98 to 102 atoms): 870 to 1,558 s each on 16 vCPUs (AMD EPYC, Intel Xeon)."]}